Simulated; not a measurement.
{"formula": "CuRuTaO6", "space_group": "Pc", "property": "magnetic ground state among collinear orders", "method": {"name": "r²SCAN+U (U = 3 eV on Cu)", "program": "dft", "known_error": "It can choose the wrong order, or give one to a crystal that really has none, and on three antiferromagnets of divalent Cu in our tests, r²SCAN with a U made the strongest coupling 1.3 to 1.9 times the measured one. Its competing phases and elements may have used any of our builds. Put on one zero, their energies agreed within 0.13 meV per atom in nine of ten, but about one magnetic run in fifty ended in another state."}, "notes": ["The moments are spins alone, and a site's is that within a sphere whose radius is about 0.4 of its atom's shortest bond. That holds only a third to three quarters of a 4d or 5d ion's spin.", "A label such as O5 counts that element's sites, in the structure's order.", "The values with spin–orbit coupling rest on a further run, with no atom moved and the spins started along c. All the others leave it out.", "The magnetic orders were compared without spin–orbit coupling, which is strong on Ru, and can change which is lowest.", "Where Cu is beyond divalent, the gap and the moments can be false: r²SCAN with a U gave both to LaCuO₃, whose films are paramagnetic metals (Wang et al., arXiv:2504.07369, 2025).", "With a U, an order of the d orbitals can distort a crystal far more than it really does."], "caution": "Some of these results are doubtful; see the notes after them.", "values": {"magnetic_order": "antiferromagnetic", "kind_of_order_is_decided_in_this_method": true, "net_moment_μB_per_formula_unit": 0.0, "site_moments_μB": {"Cu": [0.74, -0.74], "Ru": [1.45, -1.45], "O5": [0.15, -0.15], "O2": [0.14, -0.14], "O3": [0.17, -0.17], "O6": [0.12, -0.12], "O4": [0.04, -0.04]}, "with_spin_orbit": {"sizes_of_spin_moments_μB": {"Cu": 0.74, "Ru": 1.44, "O": {"from": 0.0, "to": 0.17}}}, "without_it_on_the_same_k_points": {"sizes_of_spin_moments_μB": {"Cu": 0.74, "Ru": 1.45, "O": {"from": 0.0, "to": 0.17}}}, "list_of_orders": [{"order": "the ground state's order (spins opposed in none of the Cu–Ru pairs at 3.01 Å, all at 3.55 Å, none at 3.62 Å and none at 3.68 Å)", "energy_meV_per_magnetic_atom": -52}, {"order": "spins opposed in none of the Cu–Ru pairs at 3.01 Å, all at 3.55 Å, all at 3.62 Å and all at 3.68 Å", "energy_meV_per_magnetic_atom": -42}, {"order": "spins opposed in none of the Cu–Ru pairs at 3.01 Å, all at 3.55 Å, all at 3.62 Å and none at 3.68 Å", "energy_meV_per_magnetic_atom": -42}, {"order": "spins opposed in none of the Cu–Ru pairs at 3.01 Å, all at 3.55 Å, none at 3.62 Å and all at 3.68 Å", "energy_meV_per_magnetic_atom": -41}, {"order": "spins opposed in all of the Cu–Ru pairs at 3.01 Å, all at 3.55 Å, none at 3.62 Å and none at 3.68 Å", "energy_meV_per_magnetic_atom": -37}, {"order": "Cu opposed to Ru (spins opposed in all of the Cu–Ru pairs at 3.01 Å, all at 3.55 Å, all at 3.62 Å and all at 3.68 Å)", "energy_meV_per_magnetic_atom": -30}, {"order": "parallel spins", "energy_meV_per_magnetic_atom": 0}]}, "structure": {"cell": {"a": 4.686, "b": 4.687, "c": 10.085, "beta": 116.38}, "sites": [["Cu", "2a", 0, 0.2461, 0], ["Ru", "2a", 0.3272, 0.2331, 0.3325], ["Ta", "2a", 0.6671, 0.269, 0.6688], ["O", "2a", 0.0248, 0.0608, 0.8297], ["O", "2a", 0.3039, 0.4381, 0.4962], ["O", "2a", 0.3757, 0.0289, 0.1807], ["O", "2a", 0.6049, 0.4785, 0.818], ["O", "2a", 0.6789, 0.0586, 0.4977], ["O", "2a", 0.9696, 0.4315, 0.1681]], "relaxed_in": "r²SCAN+U (U = 3 eV on Cu)", "starting_structure": "a calculated one from the Alexandria database"}, "ground_state": {"method": "r²SCAN+U", "program": "dft", "energy_above_hull_meV_per_atom": 33}, "notes_on_the_results": {"notes": ["By their coarse meshes of k-points, the list's energies can be several meV off.", "The crystal's relaxation began in space group P4_2nm with 18 atoms in the primitive cell, and didn't keep that symmetry.", "Spins are parallel out to 3.00 Å, and opposed in all of the Cu–Ru pairs at 3.54 Å and in none at 3.62 Å.", "This is the lowest state found from 19 collinear starts. The list's distances and energies, per Cu or Ru atom, are from rougher runs with fewer k-points, on the structure relaxed from parallel spins. With the two compared states relaxed and with the full k-points, this state lies 54 meV per Cu or Ru atom below parallel spins. The list leaves out further states, from −28 up.", "The electrons with a U may settle in several states, and this is the lowest that a search found in this cell. The orbitals with a U have less symmetry than the starting structure, and the atoms were free to follow.", "The crystal has moments on Ru, which has no U, and in our tests on such compounds the gap in r²SCAN+U was typically a third of HSE06's."]}}